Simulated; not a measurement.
{"material": "Mg2Ni3P", "space_group": "R-3m (166)", "method": "Plane-wave PAW DFT in our DFT code, on a perfect, fully ordered crystal, which may really be disordered, or stable only at another pressure or temperature. The main method, r²SCAN, relaxed it at 0 K within its space group, and searched its primitive cell for a lower electronic or magnetic state. Its Fermi surface is in r²SCAN, PBEsol, LAK (the meta-GGA of Lebeda, Aschebrock and Kümmel) and HSE06, all from that structure and any moments, with no further search. Spin–orbit coupling is left out unless it's named. The interpolated bands were cut into sheets at a row of energies, for a thermal mean at 295 K, and Chambers's formula was summed over the electrons' semiclassical orbits on them, without magnetic breakdown. Except in any section on phonons, the scattering isn't calculated. Every state is assumed to have either the same mean free path λ or the same relaxation time, whose size then cancels from the weak-field Hall coefficient.", "definitions": "The Hall tensor R is that of E = (R B) × J, and is negative for electrons. Its mean is a third of its trace. The Hall density is 1/|eR|, from that mean, and counts the carriers only for a single round pocket. ρλ is the resistivity times an equal path, and its mean is that of the mean conductivity. The Hall mobility is the size of the mean R over the mean resistivity, so in an anisotropic metal it mixes directions. It's left out where the anisotropy is extreme, or puts it above the mobility for every choice of axes. The ballistic conductance is per area of the named plane. x lies along a, y in the plane of a and b, and z at right angles to both.", "tests": "Our tests, as shares of a Hall tensor's largest component (or of 0.5e-10 m³/C, if that is more), for assumed scattering: in the main method, finer meshes and sheets moved about 4,000 metals' tensors at 0 K by a median 0.3%, about one in 100 by over 10%, and the worst by 56%. Our own sum over the triangles stands in for the orbits where the usual sheets failed, where ρλ differs over tenfold between directions, or where the tensors at 0 and 295 K lie very far apart. In PBEsol, VASP with BoltzTraP2 repeated 131 cells of up to 8 atoms within a median 2.5% for equal paths and 5% for equal times, though a tenth were over about 20% off, and the worst 73%. The finer settings moved the mean transverse magnetoresistance at 100 T nm by a median 0.3% of itself and up to 20%, where it's over 0.001%. HSE06's k-mesh is twice as coarse as the others', and neither it nor the phonons' meshes were tested.", "lab_check": "Our Hall coefficients missed their lab check, which was fixed beforehand for equal paths. In 15 nonmagnetic compounds at room temperature, two of them silicides and none an aluminide, the main method's differed from the measured ones by a median 59%, with one sign wrong, and 5 of 14 elements' signs were wrong too. For equal times the compounds' differed by 57%, with no sign wrong. With the phonons' own scattering they differed by 39%, with no sign wrong, in the 14 that gave a value. Most of the measurements are of films or were read off figures, and three doubtful ones were left out. Other studies of three of our worst misses, which we looked for only afterwards, differ from those used by up to tenfold and lie nearer to ours, so these figures may overstate our errors up to twofold.", "doubts": ["Some of these results are doubtful; see the notes after them."], "with_the_phonons'_scattering": "Its phonons weren't calculated, so its stability is unchecked too.", "Hall_coefficient_at_295_K_for_assumed_scattering_1e-10_m3_C": {"r²SCAN": {"equal_mean_free_paths": {"field along a": -2.65, "field along c": -5.1, "mean": -3.47}, "equal_relaxation_times": {"field along a": -1.72, "field along c": -4.92, "mean": -2.79}}, "PBEsol": {"equal_mean_free_paths": {"field along a": -2.49, "field along c": -4.91, "mean": -3.3}, "equal_relaxation_times": {"field along a": -1.77, "field along c": -4.7, "mean": -2.75}}, "LAK": {"equal_mean_free_paths": {"field along a": -2.7, "field along c": -5.39, "mean": -3.6}, "equal_relaxation_times": {"field along a": -1.5, "field along c": -5.06, "mean": -2.69}}, "HSE06": {"equal_mean_free_paths": {"field along a": -1.81, "field along c": -2.87, "mean": -2.16}, "equal_relaxation_times": {"field along a": -1.77, "field along c": -4.21, "mean": -2.58}}}, "its_mean_for_equal_paths": {"sign": "All 4 methods with a value have it negative, though they share that assumption.", "range_across_methods_1e-10_m3_C": 1.44, "as_percent_of_their_mean_size": 46.0}, "from_that_mean": {"r²SCAN": {"sign": "as of electrons", "Hall_density_1e22_per_cm3": 1.8, "Hall_density_per_atom": 0.227, "Hall_mobility_for_each_nm_of_path_cm2_V_s": 3.32}, "PBEsol": {"sign": "as of electrons", "Hall_density_1e22_per_cm3": 1.89, "Hall_density_per_atom": 0.238, "Hall_mobility_for_each_nm_of_path_cm2_V_s": 3.2}, "LAK": {"sign": "as of electrons", "Hall_density_1e22_per_cm3": 1.74, "Hall_density_per_atom": 0.219, "Hall_mobility_for_each_nm_of_path_cm2_V_s": 3.35}, "HSE06": {"sign": "as of electrons", "Hall_density_1e22_per_cm3": 2.88, "Hall_density_per_atom": 0.363, "Hall_mobility_for_each_nm_of_path_cm2_V_s": 1.98}}, "by_band_in_r²SCAN_for_equal_paths": {"about": "The bands near the Fermi level, upwards in energy, but for those with next to no part. Two that a screw axis sticks together on a face of the zone count as one.", "bands": [{"percent_of_the_conductivity": 91.0, "part_of_the_mean_Hall_coefficient_1e-10_m3_C": -1.49}, {"percent_of_the_conductivity": 9.0, "part_of_the_mean_Hall_coefficient_1e-10_m3_C": -1.98}]}, "magnetoresistance": {"about": "The rise of the resistivity in a field, in % and to no finer than 0.001, for equal paths. It depends only on the field times the path. A mean is over fields and currents along x, y and z. These values have no lab check.", "transverse_mean": {"r²SCAN": {"100 T nm": 1.3, "1000 T nm": 40.0}, "PBEsol": {"100 T nm": 1.3, "1000 T nm": 41.0}, "LAK": {"100 T nm": 1.3, "1000 T nm": 40.0}, "HSE06": {"100 T nm": 1.2, "1000 T nm": 38.0}}, "longitudinal_mean": {"r²SCAN": {"100 T nm": 0.91, "1000 T nm": 24.0}, "PBEsol": {"100 T nm": 0.9, "1000 T nm": 24.0}, "LAK": {"100 T nm": 0.91, "1000 T nm": 24.0}, "HSE06": {"100 T nm": 0.79, "1000 T nm": 23.0}}, "in_r²SCAN_at_100_T_nm": {"field along x": {"current along x": 1.2, "current along y": 2.0, "current along z": 0.88}, "field along y": {"current along x": 2.0, "current along y": 1.1, "current along z": 0.87}, "field along z": {"current along x": 0.9, "current along y": 0.9, "current along z": 0.43}}}, "Fermi_surface": {"r²SCAN": {"rho_lambda_1e-16_ohm_m2": {"along a": 16.7, "along c": 5.99, "mean": 10.5}, "mean_speed_1e5_m_s": 5.35, "ballistic_conductance_1e15_S_m2": {"(0001)": 1.01, "(10-10)": 0.542, "(11-20)": 0.53, "(10-11)": 0.588}}, "PBEsol": {"rho_lambda_1e-16_ohm_m2": {"along a": 16.2, "along c": 5.96, "mean": 10.3}, "mean_speed_1e5_m_s": 5.14, "ballistic_conductance_1e15_S_m2": {"(0001)": 1.01, "(10-10)": 0.551, "(11-20)": 0.542, "(10-11)": 0.601}}, "LAK": {"rho_lambda_1e-16_ohm_m2": {"along a": 17.7, "along c": 6.01, "mean": 10.7}, "mean_speed_1e5_m_s": 5.3, "ballistic_conductance_1e15_S_m2": {"(0001)": 1.0, "(10-10)": 0.522, "(11-20)": 0.505, "(10-11)": 0.564}}, "HSE06": {"rho_lambda_1e-16_ohm_m2": {"along a": 15.4, "along c": 6.93, "mean": 11.0}, "mean_speed_1e5_m_s": 6.73, "ballistic_conductance_1e15_S_m2": {"(0001)": 0.913, "(10-10)": 0.56, "(11-20)": 0.549, "(10-11)": 0.574}}}, "at_0_K": {"Hall_coefficient_1e-10_m3_C": {"r²SCAN": {"equal_mean_free_paths": {"field along a": -2.62, "field along c": -5.42, "mean": -3.55}, "equal_relaxation_times": {"field along a": -1.64, "field along c": -5.0, "mean": -2.76}}}, "largest_change_of_a_component_with_finer_meshes_and_sheets_in_r²SCAN": {"equal_mean_free_paths": {"1e-10_m3_C": 0.009, "percent_of_the_largest_component": 0.2}, "equal_relaxation_times": {"1e-10_m3_C": 0.018, "percent_of_the_largest_component": 0.4}}}, "copper_calculated_likewise": {"Hall_coefficient_at_295_K_1e-10_m3_C": {"with_the_phonons'_scattering": {"r²SCAN": -0.399, "PBEsol": -0.389, "RPBE": -0.477}, "equal_mean_free_paths": {"r²SCAN": -0.357, "PBEsol": -0.358, "LAK": -0.35, "HSE06": -0.375}, "equal_relaxation_times": {"r²SCAN": -0.452, "PBEsol": -0.453, "LAK": -0.444, "HSE06": -0.472}}, "transverse_magnetoresistance_at_100_T_nm_percent": {"r²SCAN": 0.027, "PBEsol": 0.027, "LAK": 0.027, "HSE06": 0.028}}, "structure_in_r²SCAN": {"conventional_cell": {"lengths_A": [4.9318, 4.9318, 10.7685], "angles_deg": [90.0, 90.0, 120.0]}, "primitive_vectors_A": [[2.4659, 1.4237, 3.5895], [-2.4659, 1.4237, 3.5895], [0.0, -2.8474, 3.5895]], "fractional_sites": [["Mg", 0.3742, 0.3742, 0.3742], ["Mg", 0.6258, 0.6258, 0.6258], ["Ni", 0.0, 0.0, 0.5], ["Ni", 0.5, 0.0, 0.0], ["Ni", 0.0, 0.5, 0.0], ["P", 0.0, 0.0, 0.0]]}, "notes_on_the_results": {"doubts": ["In r²SCAN its ρλ differs 2.8-fold between directions, so a polycrystal's Hall coefficient can lie far from this mean."]}, "run_times": ["r²SCAN relaxation of the crystal, with a search for lower electronic states, in our DFT code (6 atoms): 97 s on 32 vCPUs (Intel Xeon).", "r²SCAN Fermi sheets at 295 K, with their orbits in a magnetic field, in our DFT code (6 atoms): 199 s on 16 vCPUs (AMD EPYC).", "r²SCAN Fermi sheets at 0 K, with their orbits in a magnetic field, in our DFT code, 2 runs (6 atoms): 34 to 47 s each on 16 vCPUs (AMD EPYC 9755, Intel Xeon).", "PBEsol Fermi sheets at 295 K, with their orbits in a magnetic field, in our DFT code (6 atoms): 224 s on 16 vCPUs (Intel Xeon).", "LAK Fermi sheets at 295 K, with their orbits in a magnetic field, in our DFT code (6 atoms): 142 s on 16 vCPUs (AMD EPYC).", "HSE06 Fermi sheets at 295 K, with their orbits in a magnetic field, in our DFT code (6 atoms): 104 s on 16 vCPUs (Intel Xeon)."]}